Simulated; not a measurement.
{"formula": "Ni4Si", "space_group": "I4/m", "property": "optical response and colour of a metal", "method": {"name": "r²SCAN", "program": "dft", "known_error": "In our tests on 21 metals, its reflectance near 633 nm missed the measured one by 4 percentage points in the median, but by 19 to 28 in copper, TiN and AuAl₂, and in an earlier test by 38 in VN."}, "notes": ["The spectrum is that of independent particles, without local fields or spin–orbit coupling. The free electrons' damping isn't calculated, but taken as 0.1 eV. The transitions between bands are smeared by 0.1 eV, and their lifetimes, which would smooth peaks and dips, are left out.", "A reflectance is a flat surface's at normal incidence, and the colour is that of its mirror reflection in daylight. They and ε are means over polarisations. The film is free-standing and has that mean ε, and the sunlight is AM1.5G. The sphere is far smaller than the wavelength, and a value for a range is a mean over photon energy.", "The lowest plasmon is taken as the first energy at which ε₁ rises through zero with an ε₂ under 2, or under 5 if that zero is sharp. The strongest peak of energy loss can lie far higher. Over 8 eV ε₁ often grazes zero, so the plasmon can be many eV wide, and another zero could have counted. Its energy hasn't been tested against measurement."], "caution": "The crystal's structure or ground state is in some doubt; see the notes after the results.", "structure": {"cell": {"a": 5.425, "c": 3.542}, "sites": [["Ni", "8h", 0.1995, 0.3971, 0], ["Si", "2a", 0, 0, 0]], "relaxed_in": "r²SCAN", "starting_structure": "a calculated one from the Alexandria database"}, "values": {"unscreened_plasma_energy_of_free_electrons_eV": 4.56, "least_unscreened_plasma_energy_over_polarisations_eV": 4.23, "polarisation_of_plasmon_and_onset": "across c", "lowest_plasmon_eV": 19.31, "interband_onset_eV": null, "reflectance_percent": {"450 nm": 56, "550 nm": 60, "633 nm": 65, "650 nm": 66}, "permittivity_at_633_nm": {"ε1": -10, "ε2": 18}, "interband_ε2": {"0.5 eV": 79, "0.75 eV": 53, "1 eV": 42, "1.25 eV": 38, "1.5 eV": 28, "2 eV": 17, "3 eV": 8.9, "5 eV": 6.7}, "plasmonic_quality_−ε1/ε2_at_633_nm": 0.57, "colour_CIELAB": {"L*": 82, "a*": 2, "b*": 4, "C*": 5}, "sunlight_absorbed_by_an_opaque_piece_percent": 34, "daylight_through_a_10_nm_film_percent": 27, "width_of_hyperbolic_range_eV": 0.0, "absorption_of_a_small_sphere_in_water_um2_per_um3": {"400 to 700 nm": 21, "700 to 1350 nm": 4.1}, "mean_interband_ε2_from_800_to_2500_nm": 45}, "ground_state": {"method": "r²SCAN", "program": "dft", "energy_above_hull_meV_per_atom": 57, "magnetic_order": "none", "kind_of_order_is_decided_in_this_method": false}, "notes_on_the_results": {"notes": ["The free electrons' plasma energy is 4.56 eV (4.7 across c and 4.2 along c). The plasmon is given for light polarised across c, where the crystal conducts best. That polarisation's ε₁ first rises through zero at 4.20 eV, but with an ε₂ of 5.9 that is too damped to count as a plasmon. The lowest zero that is sharp, or has little loss, is the plasmon at 19.31 eV.", "Up to 8 eV, the mean ε₂ of the transitions between bands has a local peak of 9.6 at 6.1 eV. For light polarised across c, the ε₂ of the transitions between bands is already over 1 at 0.3 eV, the lowest energy that is looked at, so no onset is given. A clear window, in which it stays under 1 just above the plasmon, is looked for only where the plasmon lies under 5 eV.", "Between 0.5 and 5 eV, a small sphere of it in water absorbs with its most prominent peak at 4.15 eV, where its cross-section for each volume is 56 μm² per μm³ and ε is −0.18 + 6.0i for the polarisation that absorbs most. The sphere's plasmon needs ε₁ near −3.5 and a small ε₂.", "From 6.79 eV to 7.12 eV, ε₁ is negative for one polarisation and positive for another, and that is the widest of several such stretches. But to count as hyperbolic it has to be larger in size than ε₂ in both, and no such range is 0.05 eV wide. Within that stretch it comes nearest at 7.00 eV, where ε is −0.56 + 6.7i across c and 0.58 + 6.8i along c.", "The remaining notes are on the crystal's structure and ground state.", "The magnetic order is undecided, since the lowest states are too close to rank with confidence."]}, "run_times": {"this_property": ["r²SCAN single point with independent-particle optics (5 atoms, 1,215 k-points, 39 empty bands): 7.7 min on 4 vCPUs (AMD EPYC)."]}}